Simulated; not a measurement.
{"formula": "SnP", "space_group": "P-3m1", "property": "band gap", "method": {"name": "HSE06, without phonons or spin–orbit coupling, but for the values that name the coupling", "program": "dft", "known_error": "In our tests HSE06 closed several narrow gaps, of up to 0.3 eV, and an optical one of 0.75 eV. A zero can also be false where the real crystal has a lower symmetry."}, "caution": "The crystal's structure or ground state is in some doubt; see the notes after the results.", "structure": {"cell": {"a": 4.102, "c": 6.838}, "sites": [["Sn", "2d", "1/3", "2/3", 0.1642], ["P", "2c", 0, 0, 0.3407]], "relaxed_in": "r²SCAN+rVV10", "starting_structure": "a calculated one from the Materials Project"}, "values": {"band_gap_eV": 0.0, "band_gap_with_spin_orbit_eV": 0.0}, "ground_state": {"method": "r²SCAN+rVV10", "program": "dft", "energy_above_hull_meV_per_atom": 57, "band_gap_eV": 0.0, "band_gap_with_spin_orbit_eV": 0.0, "magnetic_order": "none"}, "notes_on_the_results": {"notes": ["When HSE06 is made self-consistent with spin–orbit coupling, there is still no gap.", "The remaining notes are on the crystal's structure and ground state.", "The crystal lies 57 meV per atom above another structure of this formula, one from our own calculations in space group P-3.", "Another structure of this formula, a measured one (COD 4343767) in space group I4mm, lies 41 meV per atom below the crystal."]}, "run_times": {"this_property": ["HSE06 single point with band energies (4 atoms, 196 k-points, bands at 4 k-points): 20 s on 16 vCPUs (Intel Xeon).", "r²SCAN+SOC single point with band energies (4 atoms, 320 k-points, with a search for the band edges over many further k-points): 5 s on 16 vCPUs (Intel Xeon).", "HSE06+SOC single point with band energies (4 atoms, 196 k-points, bands at 3 k-points): 3.6 min on 16 vCPUs (Intel Xeon).", "r²SCAN single point, 2 runs (4 atoms): 6 s (144 k-points) and 21 s (2,560 k-points) on 4 vCPUs (Intel Xeon).", "r²SCAN single point with band energies (4 atoms, 450 k-points, bands at 274 k-points): 21 s on 4 vCPUs (Intel Xeon).", "Together these used 67 vCPU-minutes."]}}